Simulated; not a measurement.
{"formula": "C2H6KN4O4P", "space_group": "Fdd2", "property": "phonon spectrum", "method": {"name": "harmonic phonons by finite displacements in r²SCAN+rVV10", "program": "The DFT code for the forces and phonopy 4.13 for the dynamical matrices, with our own scripts for the force constants, their interpolation and the sums", "known_error": "In our tests of r²SCAN on insulators without moments, the highest optical frequency at Γ, without any longitudinal shift, was typically 1.3% from the measured one (91 crystals) and the entropy at 298 K 1.2% (62), with nine in ten within about 6 and 4%, but one soft polar mode was 30% too low. Those tests had phonopy's usual interpolation, and not this one, which hasn't been tested against measurement. It's least sure for the softest sound waves, which it can make too stiff or too soft, and so for the displacements, above all in layers, chains or molecules."}, "notes": ["The force constants are from frozen waves at 5 distinct wavevectors, on a superlattice that is at least 14 Å across.", "The LO–TO splitting is from Born charges and ε∞ found by perturbation theory with r²SCAN.", "The optical frequencies at Γ are without the shift of the longitudinal modes.", "The sums over the modes are given whether or not the crystal survives to each temperature, and leave out anharmonicity and thermal expansion.", "An instability between the calculated wavevectors could be missed, as could a weak one to a uniform strain.", "The Debye temperature is that of a Debye spectrum with the same mean frequency, and can lie far from the usual one, which rests on the sound waves.", "Wavevectors q are in the reciprocal axes of the conventional cell.", "The remaining notes are on the crystal's structure and ground state.", "The gap in r²SCAN+rVV10 is typically 20 to 30% too narrow, by our tests."], "structure": {"cell": {"a": 10.336, "b": 12.542, "c": 10.842}, "sites": [["K", "8a", 0, 0, -0.0043], ["C", "16b", 0.0821, 0.1377, 0.7138], ["P", "8a", 0, 0, 0.3133], ["O", "16b", 0.0178, 0.3607, 0.28], ["O", "16b", 0.032, 0.1003, 0.245], ["N", "16b", 0.0981, 0.2987, 0.9497], ["N", "16b", 0.1219, 0.2288, 0.6562], ["H", "16b", 0.0281, 0.2941, 0.8848], ["H", "16b", 0.0669, 0.2939, 0.679], ["H", "16b", 0.1132, 0.4796, 0.2327]], "relaxed_in": "r²SCAN+rVV10", "starting_structure": "a calculated one from the Materials Project"}, "values": {"has_imaginary_modes": false, "highest_frequency_cm-1": 3573, "optical_frequencies_at_gamma_cm-1": [55, 84, 91, 100, 105, 110, 112, 116, 116, 123, 125, 140, 141, 145, 145, 151, 156, 162, 163, 174, 182, 195, 200, 237, 239, 242, 252, 319, 335, 349, 352, 387, 398, 400, 406, 418, 420, 536, 545, 552, 556, 588, 603, 609, 609, 614, 621, 643, 652, 693, 753, 754, 754, 770, 774, 780, 788, 792, 829, 835, 850, 856, 862, 880, 889, 1054, 1061, 1063, 1064, 1078, 1083, 1114, 1117, 1131, 1138, 1230, 1237, 1418, 1427, 1447, 1450, 1459, 1466, 1498, 1525, 1567, 1570, 1606, 1608, 1654, 1657, 1691, 1705, 3274, 3275, 3278, 3306, 3341, 3343, 3367, 3372, 3564, 3566, 3567, 3570], "highest_longitudinal_frequency_at_gamma_cm-1": 3573, "frequencies_at_zone_boundary_cm-1": {"q = (0, 1, 0)": [37, 37, 66, 66, 73, 73, 94, 94, 109, 109, 115, 115, 120, 120, 140, 140, 142, 142, 151, 151, 166, 166, 177, 177, 205, 205, 229, 229, 264, 264, 321, 321, 352, 352, 400, 400, 406, 406, 415, 415, 539, 539, 563, 563, 598, 598, 607, 607, 617, 617, 659, 659, 708, 708, 758, 758, 769, 769, 793, 793, 818, 818, 845, 845, 854, 854, 885, 885, 1057, 1057, 1071, 1071, 1079, 1079, 1122, 1122, 1126, 1126, 1241, 1241, 1428, 1428, 1442, 1442, 1478, 1478, 1517, 1517, 1567, 1567, 1603, 1603, 1679, 1679, 1695, 1695, 3277, 3277, 3295, 3295, 3342, 3342, 3386, 3386, 3564, 3564, 3570, 3570], "q = (1/2, 1/2, 1/2)": [43, 62, 71, 74, 81, 86, 93, 97, 98, 106, 109, 117, 118, 121, 125, 140, 141, 141, 154, 161, 171, 173, 177, 195, 198, 203, 231, 235, 246, 258, 321, 328, 347, 351, 394, 398, 405, 409, 414, 419, 537, 545, 559, 567, 595, 600, 608, 613, 623, 632, 640, 656, 712, 742, 749, 757, 759, 777, 784, 787, 810, 834, 841, 843, 848, 863, 884, 889, 1058, 1062, 1066, 1071, 1077, 1083, 1117, 1122, 1128, 1134, 1236, 1238, 1421, 1428, 1444, 1450, 1464, 1492, 1494, 1517, 1565, 1586, 1588, 1617, 1655, 1681, 1686, 1712, 3275, 3278, 3289, 3301, 3341, 3343, 3370, 3381, 3564, 3566, 3570, 3571], "q = (0, 0, 1)": [54, 54, 68, 68, 82, 82, 93, 93, 98, 98, 113, 113, 113, 113, 144, 144, 145, 145, 162, 162, 173, 173, 192, 192, 202, 202, 231, 231, 245, 245, 327, 327, 347, 347, 397, 397, 399, 399, 419, 419, 545, 545, 562, 562, 594, 594, 603, 603, 626, 626, 658, 658, 735, 735, 749, 749, 768, 768, 780, 780, 836, 836, 841, 841, 850, 850, 884, 884, 1062, 1062, 1068, 1068, 1088, 1088, 1115, 1115, 1134, 1134, 1233, 1233, 1422, 1422, 1447, 1447, 1469, 1469, 1514, 1514, 1584, 1584, 1592, 1592, 1683, 1683, 1685, 1685, 3275, 3275, 3295, 3295, 3342, 3342, 3370, 3370, 3564, 3564, 3571, 3571], "q = (1, 0, 0)": [67, 67, 79, 79, 86, 86, 89, 89, 99, 99, 112, 112, 126, 126, 134, 134, 141, 141, 160, 160, 167, 167, 186, 186, 201, 201, 233, 233, 246, 246, 323, 323, 350, 350, 403, 403, 406, 406, 414, 414, 539, 539, 572, 572, 590, 590, 612, 612, 617, 617, 664, 664, 720, 720, 759, 759, 771, 771, 786, 786, 812, 812, 844, 844, 858, 858, 889, 889, 1059, 1059, 1071, 1071, 1076, 1076, 1123, 1123, 1129, 1129, 1235, 1235, 1427, 1427, 1446, 1446, 1489, 1489, 1493, 1493, 1565, 1565, 1619, 1619, 1655, 1655, 1709, 1709, 3275, 3275, 3294, 3294, 3342, 3342, 3376, 3376, 3566, 3566, 3570, 3570]}, "dispersion_cm-1": {"(ζ, 0, 0)": {"ζ = 0": [0, 0, 0, 56, 84, 92, 100, 105, 110, 112, 116, 121, 123, 125, 140, 141, 145, "…", 3380, 3566, 3567, 3570, 3571], "ζ = 1/2*": [47, 51, 68, 78, 78, 90, 90, 96, 103, 104, 111, 118, 123, 126, 133, "…", 3379, 3566, 3566, 3570, 3571], "ζ = 1": [67, 67, 79, 79, 86, 86, 89, 89, 99, 99, 112, 112, 126, 126, 134, 134, 141, 141, 160, 160, 167, 167, 186, 186, 201, 201, 233, 233, 246, 246, "…", 3294, 3294, 3341, 3341, 3376, 3376, 3566, 3566, 3570, 3570]}, "(0, ζ, 0)": {"ζ = 0": [0, 0, 0, 55, 91, 91, 100, 107, 110, 112, 116, 117, 123, 127, 140, 143, 145, 145, "…", 3396, 3564, 3567, 3568, 3570], "ζ = 1/2*": [27, 37, 65, 71, 85, 88, 90, 92, 102, 107, 113, 116, 118, 125, 129, "…", 3393, 3564, 3564, 3570, 3570], "ζ = 1": [37, 37, 66, 66, 73, 73, 94, 94, 109, 109, 115, 115, 120, 120, 140, 140, 142, 142, 151, 151, 166, 166, 177, 177, 205, 205, 229, 229, 264, 264, "…", 3295, 3295, 3342, 3342, 3386, 3386, 3564, 3564, 3571, 3571]}, "(0, 0, ζ)": {"ζ = 0": [0, 0, 0, 55, 84, 91, 100, 105, 110, 112, 117, 123, 125, 129, 140, 141, 145, "…", 3372, 3564, 3566, 3570, 3573], "ζ = 1/2*": [32, 39, 63, 64, 79, 90, 90, 94, 102, 104, 117, 119, 120, 125, 140, "…", 3372, 3564, 3565, 3571, 3572], "ζ = 1": [54, 54, 68, 68, 82, 82, 93, 93, 98, 98, 113, 113, 113, 113, 144, 144, 145, 145, 162, 162, 173, 173, 192, 192, 202, 202, 231, 231, 245, 245, "…", 3295, 3295, 3342, 3342, 3370, 3370, 3564, 3564, 3571, 3571]}}, "density_of_states": {"bin_width_cm-1": 200, "percent_of_modes": [23, 10, 9, 13, 7, 9, 2, 10, 5, 0, 0, 0, 0, 0, 0, 0, 7, 4]}, "mean_frequency_cm-1": 992, "mean_frequency_by_element_cm-1": {"K": 108, "C": 1000, "P": 612, "O": 489, "N": 693, "H": 1734}, "debye_temperature_of_the_mean_frequency_K": 1902, "widest_gap_cm-1": 1538, "branch_groups": [{"branches": 26, "range_cm-1": [0, 206], "kinetic_energy_percent": {"O": 32, "N": 30, "K": 23}}, {"branches": 4, "range_cm-1": [229, 270], "kinetic_energy_percent": {"O": 52, "N": 33}}, {"branches": 2, "range_cm-1": [319, 335], "kinetic_energy_percent": {"O": 62, "N": 26}}, {"branches": 2, "range_cm-1": [347, 352], "kinetic_energy_percent": {"N": 61, "O": 31}}, {"branches": 6, "range_cm-1": [387, 430], "kinetic_energy_percent": {"O": 58, "N": 20}}, {"branches": 12, "range_cm-1": [536, 669], "kinetic_energy_percent": {"H": 39, "O": 23, "N": 16, "P": 15}}, {"branches": 14, "range_cm-1": [693, 868], "kinetic_energy_percent": {"H": 56, "C": 22, "N": 16}}, {"branches": 2, "range_cm-1": [880, 893], "kinetic_energy_percent": {"N": 60, "P": 18, "H": 14}}, {"branches": 6, "range_cm-1": [1054, 1095], "kinetic_energy_percent": {"N": 44, "O": 31, "H": 15}}, {"branches": 4, "range_cm-1": [1114, 1138], "kinetic_energy_percent": {"H": 58, "N": 21, "O": 17}}, {"branches": 2, "range_cm-1": [1230, 1249], "kinetic_energy_percent": {"O": 51, "P": 42}}, {"branches": 2, "range_cm-1": [1418, 1428], "kinetic_energy_percent": {"H": 59, "N": 16, "C": 13, "O": 12}}, {"branches": 2, "range_cm-1": [1442, 1450], "kinetic_energy_percent": {"H": 59, "C": 15, "N": 12, "O": 11}}, {"branches": 4, "range_cm-1": [1459, 1525], "kinetic_energy_percent": {"C": 60, "H": 20, "N": 18}}, {"branches": 4, "range_cm-1": [1562, 1624], "kinetic_energy_percent": {"H": 62, "C": 22}}, {"branches": 4, "range_cm-1": [1654, 1736], "kinetic_energy_percent": {"C": 40, "H": 38, "N": 15}}, {"branches": 4, "range_cm-1": [3274, 3306], "kinetic_energy_percent": {"H": 93}}, {"branches": 2, "range_cm-1": [3340, 3344], "kinetic_energy_percent": {"H": 94}}, {"branches": 2, "range_cm-1": [3367, 3396], "kinetic_energy_percent": {"H": 94}}, {"branches": 4, "range_cm-1": [3564, 3573], "kinetic_energy_percent": {"H": 92}}], "zero_point_energy_meV_per_atom": 184.4, "vibrational_free_energy_meV_per_atom": {"50 K": 184, "100 K": 183, "200 K": 176, "298 K": 165, "600 K": 109, "1000 K": -6}, "vibrational_entropy_J_per_K_mol_atoms": {"50 K": 1.3, "100 K": 3.9, "200 K": 8.7, "298 K": 12.8, "600 K": 22.8, "1000 K": 32.3}, "isochoric_heat_capacity_J_per_K_mol_atoms": {"50 K": 2.5, "100 K": 5.3, "200 K": 8.8, "298 K": 11.5, "600 K": 17.0, "1000 K": 20.3}, "isochoric_specific_heat_at_298_K_J_per_g_K": 0.944, "mean_on_site_force_constant_N_per_m": {"K": 30, "C": 928, "P": 992, "O": 387, "N": 794, "H": 260}, "rms_displacement_along_one_axis_at_298_K_Å": {"K": 0.149, "C": 0.116, "P": 0.111, "O": 0.138, "N": 0.136, "H": 0.178}, "rms_displacement_along_one_axis_at_0_K_Å": {"K": 0.066, "C": 0.058, "P": 0.048, "O": 0.069, "N": 0.068, "H": 0.133}, "rms_displacement_by_axis_at_298_K_Å": {"K": {"a": 0.141, "b": 0.16, "c": 0.146}, "C": {"a": 0.115, "b": 0.107, "c": 0.124}, "P": {"a": 0.115, "b": 0.104, "c": 0.113}, "O": {"a": 0.138, "b": 0.127, "c": 0.148}, "N": {"a": 0.136, "b": 0.111, "c": 0.156}, "H": {"a": 0.178, "b": 0.153, "c": 0.2}}}, "ground_state": {"method": "r²SCAN+rVV10", "program": "dft", "energy_above_hull_meV_per_atom": 30, "magnetic_order": "none"}, "notes_on_the_results": {"notes": ["For the interpolation, each force constant, apart from the dipoles' part, which is summed by Ewald's method, is shared among its pair's periodic images, with weights that fall as the seventh power of their distance, and the shares are then adjusted to meet Born and Huang's conditions of rotational invariance and zero stress. That leaves the modes at the superlattice's own wavevectors as they were calculated.", "The zone's boundary is listed only where a wave doubles the cell. The softest mode there has 40% of its kinetic energy on O, 25% on N and 20% on P. O moves furthest.", "The dispersion's lines are in the reciprocal axes of the conventional cell, and run from Γ up to the wave that doubles the primitive cell. A point with * is interpolated, which is least sure for the lowest branches, and can make a real mode imaginary, or an imaginary one real. At ζ = 0 the longitudinal modes have their shift for that direction. Only the lowest and the highest modes are listed, and … stands for the rest."]}, "run_times": {"this_property": ["r²SCAN+rVV10 single point, 248 runs: from 9 s (36 atoms, 4×4×4 k-mesh) to 66 s (72 atoms, 32 k-points) on 16 vCPUs, summing to 1.9 h.", "r²SCAN DFPT permittivity and Born charges with their ground state (36 atoms, 3×3×3 k-mesh, further k-points of its own for the field's response): 13 s on 16 vCPUs (AMD EPYC).", "phonopy, phonon spectrum and thermal properties from given force constants (36 atoms): 11 s on 4 vCPUs (AMD EPYC).", "phonopy, phonon spectrum and thermal properties from given force constants (36 atoms): 1.9 min on 1 vCPU (Intel Xeon).", "phonopy, phonon density of states from given force constants (36 atoms): 34 s on 1 vCPU (Intel Xeon).", "phonopy, phonon dispersion from given force constants (36 atoms): 2 s on 1 vCPU (Intel Xeon).", "Together these used 30 vCPU-hours."]}}